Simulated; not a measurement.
{"formula": "BaSeS3", "space_group": "P2_1/m", "property": "spin–orbit splittings at the band edges", "method": {"name": "r²SCAN with spin–orbit coupling", "program": "dft", "known_error": "In our tests on 11 semiconductors with no atom heavier than tellurium, r²SCAN's split-off energies were typically 5% under the measured ones (in Carrier and Wei, arXiv:cond-mat/0403409), while its gaps are usually too narrow, and its spin splittings have had only one test against measurement (Sakano et al., arXiv:1205.3005)."}, "notes": ["The bands, and so the gap, were made self-consistent with spin–orbit coupling, with no atom moved.", "The crystal has an inversion, which with time reversal keeps every level twofold, so no band's spins are split.", "Coordinates of k are in the reciprocal axes of the conventional cell.", "The remaining notes are on the crystal's structure and ground state.", "The gap in r²SCAN+rVV10 is typically 20 to 30% too narrow, by our tests."], "caution": "The crystal's structure or ground state is in some doubt; see the notes after the results.", "values": {"r²SCAN_gap_without_the_coupling_eV": 1.33, "r²SCAN_gap_with_the_coupling_eV": 1.33, "valence_top_at": "zone-boundary point k = (0.5, 0, 0)", "conduction_bottom_at": "zone-boundary point k = (0.5, 0, 0)", "valence_spin_splitting_meV": 0, "valence_spin_splitting_coefficient_α_eV_Å": 0, "conduction_spin_splitting_meV": 0, "conduction_spin_splitting_coefficient_α_eV_Å": 0}, "structure": {"cell": {"a": 5.759, "b": 6.669, "c": 7.301, "beta": 107.8}, "sites": [["Ba", "2e", 0.1851, 0.25, 0.2857], ["Se", "2e", 0.4625, 0.25, 0.8575], ["S", "2e", 0.8368, 0.25, 0.8405], ["S", "4f", 0.3069, 0.5116, 0.6809]], "relaxed_in": "r²SCAN+rVV10", "starting_structure": "a calculated one from the Alexandria database"}, "ground_state": {"method": "r²SCAN+rVV10", "program": "dft", "energy_above_hull_meV_per_atom": 71, "magnetic_order": "none"}, "notes_on_the_results": {"notes": ["Without the coupling, neither edge is a threefold level that lies clear of the other bands, so no split-off energy is given.", "The remaining notes are on the crystal's structure and ground state.", "Another structure of this formula, one built by analogy with a form of BaTeS₃, in space group Pnma, lies 36 meV per atom below the crystal."]}, "run_times": {"this_property": ["r²SCAN single point, 2 runs (10 atoms): 8 s (36 k-points) and 16 s (150 k-points) on 4 vCPUs (AMD EPYC).", "r²SCAN single point with band energies (10 atoms, 36 k-points, bands at 89 k-points): 8 s on 16 vCPUs (AMD EPYC).", "r²SCAN single point with band energies, 2 runs (10 atoms, 36 k-points): 9 s (bands at 10 k-points) and 10 s (bands at 22 k-points) on 4 vCPUs (AMD EPYC).", "r²SCAN+SOC single point with band energies (10 atoms, 36 k-points, with a search for the band edges over many further k-points): 14 s on 16 vCPUs (AMD EPYC).", "Together these used 8.7 vCPU-minutes."]}}